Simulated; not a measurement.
{"material": "amorphous Si₆₈Al₂₆B₆ oxynitride with 45% N", "nominal_atomic_percent": {"Al": 10.39, "B": 2.4, "N": 27.01, "O": 33.02, "Si": 27.18}, "how_its_cells_were_made": "The learned potential PET-MAD-S 1.6 cooled 6 melts of about 100 atoms (starting temperature 4000 to 4400 K) at 110 to 120 K/ps, with its pressure corrected to DFT's, to 45% of their starting temperature, and then to 300 K in a few ps. VASP, in r²SCAN+rVV10 without spin, then relaxed each glass's atoms and volume at 0 K. Springs kept the hot anions from pairing. So fast a quench leaves more disorder than a real glass has, and the composition may really crystallise or unmix.", "cell": "Number 4 of 6. One cell's values scatter about the glass's.", "atoms_in_the_cell": {"Al": 11, "B": 2, "N": 27, "O": 33, "Si": 27}, "structure": {"method": "A learned potential's quench, last relaxed in r²SCAN+rVV10 by our DFT code.", "cubic_cell_side_angstrom": 10.694, "positions_angstrom": {"Al": [[3.79, 9.72, 0.06], [4.33, 1.87, 9.99], [8.16, 1.33, 9.97], [5.22, 9.33, 2.61], [4.59, 1.41, 4.7], [2.97, 6.06, 6.8], [6.07, 7.25, 10.51], [3.75, 4.9, 0.01], [9.23, 9.24, 0.24], [7.38, 8.4, 7.73], [0.68, 7.21, 3.79]], "B": [[2.68, 3.03, 3.56], [5.33, 6.2, 6.79]], "N": [[6.6, 6.82, 6.93], [10.11, 10.31, 6.58], [10.39, 4.52, 6.01], [2.41, 10.57, 0.98], [7.71, 0.71, 8.25], [0.89, 3.31, 10.06], [3.69, 2.4, 8.34], [4.54, 5.11, 7.31], [8.26, 2.48, 6.2], [4.16, 2.96, 3.74], [6.8, 10.11, 3.27], [6.38, 0.91, 5.6], [7.8, 9.13, 6.02], [3.07, 1.01, 5.79], [0.89, 10.65, 4.12], [2.66, 8.33, 10.58], [10.16, 8.43, 4.41], [9.48, 9.89, 2.04], [6.29, 3.61, 1.63], [5.03, 3.75, 9.92], [3.83, 0.1, 3.39], [1.12, 8.39, 2.4], [9.45, 7.13, 6.66], [4.95, 0.2, 9.91], [7.08, 5.66, 10.56], [7.67, 10.48, 0.28], [5.41, 8.84, 0.82]], "O": [[3.76, 4.56, 1.66], [2.07, 2.13, 2.73], [2.76, 8.9, 5.11], [7.69, 2.96, 10.19], [0.44, 5.63, 8.34], [4.61, 7.91, 3.42], [6.33, 8.58, 9.19], [8.49, 6.29, 2.13], [1.44, 6.41, 5.92], [6.92, 2.59, 3.82], [2.78, 7.18, 8.1], [1.86, 3.92, 4.19], [6.12, 2.91, 7.58], [8.86, 9.11, 8.63], [4.3, 6.87, 5.86], [8.88, 3.91, 2.87], [8.08, 5.72, 4.7], [8.21, 1.6, 1.88], [9.83, 2.95, 8.17], [8.29, 7.78, 0.14], [5.27, 9.31, 5.5], [9.93, 0.84, 9.41], [0.28, 2.11, 5.51], [1.3, 1.35, 8.03], [10.01, 5.61, 10.69], [2.11, 3.48, 6.66], [10.61, 5.72, 3.55], [8.22, 4.87, 7.31], [0.2, 9.11, 10.56], [2.14, 5.62, 10.21], [9.02, 0.8, 4.36], [4.44, 6.46, 10.12], [4.11, 1.97, 1.2]], "Si": [[9.21, 3.67, 6.89], [8.01, 10.66, 2.1], [7.02, 1.69, 7.11], [10.47, 0.63, 5.21], [3.0, 0.95, 2.07], [6.59, 4.05, 10.66], [6.2, 9.86, 10.33], [4.81, 3.66, 8.16], [9.04, 5.45, 3.39], [2.57, 1.94, 7.18], [0.56, 4.92, 9.83], [9.23, 10.58, 8.06], [4.23, 8.22, 4.93], [1.47, 9.05, 0.84], [9.46, 8.73, 5.88], [10.68, 9.46, 3.15], [0.29, 2.19, 9.01], [6.71, 9.92, 5.03], [2.92, 7.05, 9.66], [7.77, 1.72, 4.84], [7.63, 3.0, 2.44], [8.02, 6.14, 6.3], [4.69, 3.35, 2.18], [8.58, 6.24, 0.5], [0.08, 6.02, 6.8], [0.98, 3.57, 5.49], [2.53, 10.49, 4.66]]}}, "density": {"method": "The volume that VASP's r²SCAN+rVV10 gave after the learned potential's quench.", "known_error": "It was 4% from the measured density (root mean square) in 45 oxide glasses and dense films.", "g_per_cm3": 2.69}, "thermal_conductivity": {"method": "Calculated by the harmonic theory of Allen and Feldman, in r²SCAN+rVV10 without spin, by our plane-wave PAW DFT code. That relaxed the cell's atoms again at its volume, to 0.003 eV/Å, and found its force constants by perturbation theory, at 500 eV and Γ. They were interpolated to 4×4×4 wavevectors, with the long-ranged forces of the Born charges. A mode's diffusivity sums its couplings to the others by the heat flux, and we gave that sum's delta function a Gaussian's standard deviation of 1.7 meV, which is four spacings of the lower half of the modes. The modes have Bose–Einstein statistics, and the structure is frozen at every temperature. Anharmonicity, the long free paths of sound waves, any electrons' heat and a film's interfaces are left out.", "known_error": "It usually reads low, and it failed its check on films. For about 55 bulk oxide glasses at room temperature, it gave a median 0.8 of the measured value, and 0.65 to 1.1 for eight in ten. About a quarter of those were measured as diffusivities, which we multiplied by our own heat capacities. For 19 oxide and nitride films the median was 0.8 too, but that range was 0.5 to 1.6, and it predicted the changes between one laboratory's films no better than assuming none. In–Zn and In–Ga–Zn oxides read 0.45 to 0.75, and no oxide of Hf or Zr could be checked. Other temperatures are nearly unchecked, and the cold values can be much lower still, as Si₃N₄'s was at 100 K.", "at_300_k_w_per_m_k": 1.09, "along_x_y_and_z_at_300_k_w_per_m_k": [1.15, 1.12, 1.01], "by_temperature_w_per_m_k": {"100 K": 0.448, "150 K": 0.685, "200 K": 0.862, "250 K": 0.994, "300 K": 1.09, "400 K": 1.23, "500 K": 1.31, "600 K": 1.36}}, "dielectric_response": {"method": "Perturbation theory in r²SCAN+rVV10 by our DFT code, on a shifted 2×2×2 mesh, with the ions' part from the harmonic modes at Γ. One soft mode can dominate that part in a cell.", "known_error": "These weren't themselves checked against measurements. In 356 oxide cells both constants were a median 2% above those of a method in VASP, whose static constant erred by about 25% against measured oxides. That one was 1.6 to 1.8 times too high for five of nine films with much La or Zr, and only 0.4 to 0.6 of the four highest measured constants, those of Nb₂O₅, SrTa₂O₆, LaLuO₃ and a bismuth borate.", "electronic_dielectric_constant": 3.06, "static_dielectric_constant": 7.29, "mean_born_charges_e": {"Al": 2.73, "B": 2.2, "N": -2.19, "O": -1.85, "Si": 3.18}}, "run_times": ["r²SCAN+rVV10 relaxation, perturbation theory with a field and Allen–Feldman sums in our DFT code (100 atoms): 385 s on 16 vCPUs (AMD EPYC)."]}